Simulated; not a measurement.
{"formula": "SnO2", "crystal": "SnO2", "space_group": "P4_2/mnm", "property": "how much a point defect lowers the lattice thermal conductivity", "of": {"defect": "C on O's site", "site": "4f (0.3058, 0.3058, 0)", "charge": -1, "unpaired_electrons": 1, "guest's_distance_from_that_site_in_r²SCAN_Å": 0.03, "masses_amu": {"C": 12.0, "O": 16.0}, "1e20_per_cm3_as_percent_of_the_atoms": 0.12}, "series": ["Defects on O's site in SnO2, at a charge of −1, as scatterers of heat", "C on O's site in SnO2, at each charge, as a scatterer of heat", "C on O's site in different crystals, at a charge of −1, as a scatterer of heat"], "method": {"programs": "VASP 6.6.1 for the forces, phono3py 4.13 for three-phonon scattering and the Boltzmann equation, FourPhonon 1.3 for four-phonon scattering, and our own scripts for the sum over the three lowest branches, isotope scattering (by Tamura's formula), relaxations, force constants and T-matrix", "steps": ["The defect's spin and starting structure were taken from a separate search of ours in VASP, among several structures.", "It was relaxed in r²SCAN in supercells of 72 and 192 sites, and from r²SCAN's structure in HSE06 and in PBEsol in 72, each at that method's own lattice constants, in a uniform background charge, with its spin held. Its distances and stretching constants are given for the large supercell in r²SCAN, and for the small one in the other two. ", "In each of those, force constants were calculated for the guest and its first neighbours, and for any far-moved or spin-bearing atoms and their neighbours, by moves of ±0.02 Å, with symmetry used for equivalent atoms. In r²SCAN's small supercell that was done for the nearest 17 atoms, out to about the second neighbours, and every method takes the outer ones' part from there. HSE06 and PBEsol take the change from the small supercell to the large one from r²SCAN. Further out, to about 9 Å, the change in the force constants comes from the defect's strain and the pure crystal's third-order constants.", "Each phonon's rate of scattering is the T-matrix's, which holds to all orders for one defect in an endless crystal (after Mingo and others, 2010). It's averaged over the defect's orientations, multiplied by the concentration, and added to the phonon's other rates. A rate that is given for a frequency is a weighted mean over the phonons within about 12% of it, each scaled to it as the fourth power (or within about 20% and as the square, for the pure crystal's). So near a sharp resonance it can be far from the rate at that very frequency. Mass and bonds interfere, so their separate parts don't add up to the whole. A resonance here is a frequency at which one scattering channel's phase shift rises through an odd multiple of π/2, where that channel scatters as strongly as it can. It may be sharp or very broad, and is counted only if the shift goes on by at least 0.1π before it falls back. The shifts are found with the crystal's spectrum smoothed over about 0.2% of its highest frequency, so a resonance that needs a sharper feature of that spectrum, such as a flat band's edge, isn't counted. In 200 tests on coarser grids of frequencies and wavevectors, 96% gave the same result within 3%. In the others the lowest resonance moved by up to 60%, or was found on only one grid.", "The pure crystal was relaxed in each method, at 0 K and with no thermal expansion. HSE06's was relaxed in r²SCAN with the hybrid's change in the forces and stress added, as found in a supercell of 72 atoms.", "Its harmonic force constants come from moving each atom by ±0.02 Å, in r²SCAN in a supercell of 192 atoms. HSE06's and PBEsol's are those, plus the method's own difference from r²SCAN in 72 atoms. Each supercell has one k-point, away from Γ, and a cutoff of 420 eV. The dipoles' long-range part has VASP's Born charges in PBEsol, and the electronic permittivity in r²SCAN from our DFT code. It's multiplied by 1.06 in HSE06 and 0.89 in PBEsol, as fitted to their distant force constants.", "Its third- and fourth-order constants were fitted to the forces in small, randomly shaken supercells, in r²SCAN and in PBEsol. HSE06 has no fit of its own. It takes r²SCAN's, with the third order multiplied by 1.00, the ratio of the two methods' cubic forces in one shaken supercell.", "The conductivity is the lattice's alone, with three-phonon, four-phonon and natural isotope scattering, and is a mean over directions unless one is named. Relaxation times were summed over a mesh of 7,225 wavevectors, except in the three lowest branches, which our own script summed over 6,000 distinct ones that crowd towards Γ. There the three- and four-phonon rates are interpolated, with the three-phonon ones near Γ calculated on meshes two and four times as fine. For longer waves than were calculated, both are taken to fall as the square of the frequency. What the full solution of the Boltzmann equation adds to the relaxation times' result was taken from a mesh of 1,053 wavevectors, and the tunnelling between branches was added."], "known_error": "This method missed our pass mark against measurements at 300 K. For 11 impurities that give few free carriers, r²SCAN's added thermal resistivity is typically off by a factor of 1.6, either way, where the mark was 1.5. The worst three are off by 2.5 to 3, and the conductivity itself typically by 22%. Of 21 pairs of their samples that differ clearly, 15 are in the right order. A twelfth impurity gave no result. No oxide is in that check. It's much worse for dopants that give free carriers. For five in Si, 3C-SiC and GaN, the measured added resistivity is typically four times r²SCAN's, and can be far more, probably because the carriers' own scattering is left out. So these values aren't those of a crystal with that many free carriers. The change in the force constants is cut off beyond the nearest atoms, in every method alike. Against r²SCAN's own forces for a frozen sound wave, on ten dopants, that put the bonds' part of the scattering off by about 10% in the middle of the acoustic band, and by a typical factor of 1.5 (2.7 at worst) at the lowest frequencies tested, either way. Against published calculations of 12 defects, r²SCAN's added resistivity is within 40% for nine. For three shallow dopants it's about two to four times smaller than theirs, which we haven't explained."}, "results": {"r²SCAN": {"mean_conductivity_at_300_K_without_free_carriers_W_per_m_K": {"pure": 47.4, "1e17 per cm³": 47.4, "1e18 per cm³": 47.3, "1e19 per cm³": 46.9, "1e20 per cm³": 42.9, "1e21 per cm³": 27.7}, "defects_per_cm3_that_lower_it_by": {"a tenth": 1.1e+20, "half": "over 1e21"}, "with_1e20_defects_per_cm3": {"fall_at_300_K_percent": 9.6, "added_thermal_resistivity_at_300_K_m_K_per_kW": 2.2, "conductivity_at_300_K_with_part_of_the_scattering_W_per_m_K": {"the change of mass alone": 47.3, "the change of the bonds alone": 42.8}, "other_conductivities_W_per_m_K": {"across c, at 300 K": {"pure": 41.5, "with_defects": 37.8}, "along c, at 300 K": {"pure": 59.2, "with_defects": 52.9}, "at 200 K": {"pure": 80.8, "with_defects": 68.8}, "at 400 K": {"pure": 33.2, "with_defects": 30.9}, "at 600 K": {"pure": 20.8, "with_defects": 19.9}, "with boundaries that limit free paths to 20 nm, at 300 K": {"pure": 12.1, "with_defects": 11.2}, "with boundaries that limit free paths to 100 nm, at 300 K": {"pure": 23.9, "with_defects": 21.4}, "with boundaries that limit free paths to 1000 nm, at 300 K": {"pure": 37.8, "with_defects": 33.7}}, "below_which_half_of_the_heat_is_carried_by_relaxation_times_at_300_K": {"frequency_THz": {"pure": 3.1}, "free_path_nm": {"pure": 80}}, "mean_scattering_rates_of_phonons_at_300_K_per_ns": {"1.5 THz": {"by_the_defects": 0.26, "by_their_mass_alone": 0.00079, "by_their_bonds_alone": 0.26, "in_the_pure_crystal": 15}, "2 THz": {"by_the_defects": 0.89, "by_their_mass_alone": 0.0023, "by_their_bonds_alone": 0.9, "in_the_pure_crystal": 26}, "3 THz": {"by_the_defects": 11, "by_their_mass_alone": 0.01, "by_their_bonds_alone": 12, "in_the_pure_crystal": 52}, "4 THz": {"by_the_defects": 25, "by_their_mass_alone": 0.048, "by_their_bonds_alone": 26, "in_the_pure_crystal": 90}, "6 THz": {"by_the_defects": 25, "by_their_mass_alone": 0.66, "by_their_bonds_alone": 26, "in_the_pure_crystal": 170}, "8 THz": {"by_the_defects": 55, "by_their_mass_alone": 12, "by_their_bonds_alone": 49, "in_the_pure_crystal": 230}}}, "lowest_resonance": {"frequency_THz": 4.7}, "the_guest's_neighbours": [{"to": "1 Sn", "distance_Å": 2.06, "stretching_constant_eV_per_Å2": 15.3}, {"to": "2 Sn", "distance_Å": 2.08, "stretching_constant_eV_per_Å2": 13.7}, {"to": "1 O", "distance_Å": 2.74, "stretching_constant_eV_per_Å2": 4.0}], "O's_neighbours_in_the_pure_crystal": [{"to": "3 Sn", "distance_Å": 2.07, "stretching_constant_eV_per_Å2": 7.8}, {"to": "1 O", "distance_Å": 2.62, "stretching_constant_eV_per_Å2": 4.7}], "principal_stiffnesses_against_moving_that_atom_alone_eV_per_Å2": {"C": [4.6, 20.8, 33.4], "O in the pure crystal": [4.5, 16.4, 24.6]}}, "HSE06": {"mean_conductivity_at_300_K_without_free_carriers_W_per_m_K": {"pure": 47.9, "1e17 per cm³": 47.9, "1e18 per cm³": 47.9, "1e19 per cm³": 47.4, "1e20 per cm³": 43.6, "1e21 per cm³": 28.6}, "defects_per_cm3_that_lower_it_by": {"a tenth": 1.1e+20, "half": "over 1e21"}, "with_1e20_defects_per_cm3": {"fall_at_300_K_percent": 9.1, "added_thermal_resistivity_at_300_K_m_K_per_kW": 2.1, "conductivity_at_300_K_with_part_of_the_scattering_W_per_m_K": {"the change of mass alone": 47.8, "the change of the bonds alone": 43.5}, "other_conductivities_W_per_m_K": {"across c, at 300 K": {"pure": 41.7, "with_defects": 38.2}, "along c, at 300 K": {"pure": 60.4, "with_defects": 54.2}, "at 200 K": {"pure": 82.1, "with_defects": 70.4}, "at 400 K": {"pure": 33.6, "with_defects": 31.4}, "at 600 K": {"pure": 21.0, "with_defects": 20.2}, "with boundaries that limit free paths to 20 nm, at 300 K": {"pure": 12.4, "with_defects": 11.5}, "with boundaries that limit free paths to 100 nm, at 300 K": {"pure": 24.1, "with_defects": 21.7}, "with boundaries that limit free paths to 1000 nm, at 300 K": {"pure": 38.1, "with_defects": 34.1}}, "below_which_half_of_the_heat_is_carried_by_relaxation_times_at_300_K": {"frequency_THz": {"pure": 3.1}, "free_path_nm": {"pure": 83}}, "mean_scattering_rates_of_phonons_at_300_K_per_ns": {"1.5 THz": {"by_the_defects": 0.24, "by_their_mass_alone": 0.00076, "by_their_bonds_alone": 0.24, "in_the_pure_crystal": 14}, "2 THz": {"by_the_defects": 0.81, "by_their_mass_alone": 0.0022, "by_their_bonds_alone": 0.82, "in_the_pure_crystal": 25}, "3 THz": {"by_the_defects": 8.7, "by_their_mass_alone": 0.0089, "by_their_bonds_alone": 8.9, "in_the_pure_crystal": 51}, "4 THz": {"by_the_defects": 24, "by_their_mass_alone": 0.034, "by_their_bonds_alone": 25, "in_the_pure_crystal": 90}, "6 THz": {"by_the_defects": 26, "by_their_mass_alone": 0.61, "by_their_bonds_alone": 27, "in_the_pure_crystal": 170}, "8 THz": {"by_the_defects": 58, "by_their_mass_alone": 9.9, "by_their_bonds_alone": 56, "in_the_pure_crystal": 220}}}, "lowest_resonance": {"frequency_THz": 4.7}, "the_guest's_neighbours": [{"to": "1 Sn", "distance_Å": 2.06, "stretching_constant_eV_per_Å2": 15.5}, {"to": "2 Sn", "distance_Å": 2.07, "stretching_constant_eV_per_Å2": 14.1}, {"to": "1 O", "distance_Å": 2.73, "stretching_constant_eV_per_Å2": 4.2}], "O's_neighbours_in_the_pure_crystal": [{"to": "3 Sn", "distance_Å": 2.06, "stretching_constant_eV_per_Å2": 7.6}, {"to": "1 O", "distance_Å": 2.61, "stretching_constant_eV_per_Å2": 5.0}], "principal_stiffnesses_against_moving_that_atom_alone_eV_per_Å2": {"C": [4.8, 21.6, 34.2], "O in the pure crystal": [4.9, 16.7, 24.6]}}, "PBEsol": {"mean_conductivity_at_300_K_without_free_carriers_W_per_m_K": {"pure": 38.6, "1e17 per cm³": 38.6, "1e18 per cm³": 38.6, "1e19 per cm³": 38.2, "1e20 per cm³": 34.8, "1e21 per cm³": 22.3}, "defects_per_cm3_that_lower_it_by": {"a tenth": 1e+20, "half": "over 1e21"}, "with_1e20_defects_per_cm3": {"fall_at_300_K_percent": 9.9, "added_thermal_resistivity_at_300_K_m_K_per_kW": 2.9, "conductivity_at_300_K_with_part_of_the_scattering_W_per_m_K": {"the change of mass alone": 38.5, "the change of the bonds alone": 34.8}, "other_conductivities_W_per_m_K": {"across c, at 300 K": {"pure": 33.7, "with_defects": 30.7}, "along c, at 300 K": {"pure": 48.3, "with_defects": 43.0}, "at 200 K": {"pure": 65.4, "with_defects": 55.2}, "at 400 K": {"pure": 27.1, "with_defects": 25.2}, "at 600 K": {"pure": 16.9, "with_defects": 16.2}, "with boundaries that limit free paths to 20 nm, at 300 K": {"pure": 10.9, "with_defects": 10.1}, "with boundaries that limit free paths to 100 nm, at 300 K": {"pure": 20.7, "with_defects": 18.5}, "with boundaries that limit free paths to 1000 nm, at 300 K": {"pure": 31.4, "with_defects": 27.9}}, "below_which_half_of_the_heat_is_carried_by_relaxation_times_at_300_K": {"frequency_THz": {"pure": 3.0}, "free_path_nm": {"pure": 68}}, "mean_scattering_rates_of_phonons_at_300_K_per_ns": {"1.5 THz": {"by_the_defects": 0.36, "by_their_mass_alone": 0.00091, "by_their_bonds_alone": 0.36, "in_the_pure_crystal": 19}, "2 THz": {"by_the_defects": 1.3, "by_their_mass_alone": 0.0027, "by_their_bonds_alone": 1.4, "in_the_pure_crystal": 33}, "3 THz": {"by_the_defects": 26, "by_their_mass_alone": 0.018, "by_their_bonds_alone": 27, "in_the_pure_crystal": 65}, "4 THz": {"by_the_defects": 25, "by_their_mass_alone": 0.1, "by_their_bonds_alone": 27, "in_the_pure_crystal": 110}, "6 THz": {"by_the_defects": 43, "by_their_mass_alone": 1.5, "by_their_bonds_alone": 45, "in_the_pure_crystal": 170}, "8 THz": {"by_the_defects": 42, "by_their_mass_alone": 11, "by_their_bonds_alone": 34, "in_the_pure_crystal": 310}}}, "lowest_resonance": {"frequency_THz": 4.5}, "the_guest's_neighbours": [{"to": "1 Sn", "distance_Å": 2.07, "stretching_constant_eV_per_Å2": 14.4}, {"to": "2 Sn", "distance_Å": 2.08, "stretching_constant_eV_per_Å2": 13.1}, {"to": "1 O", "distance_Å": 2.73, "stretching_constant_eV_per_Å2": 3.7}], "O's_neighbours_in_the_pure_crystal": [{"to": "3 Sn", "distance_Å": 2.07, "stretching_constant_eV_per_Å2": 7.3}, {"to": "1 O", "distance_Å": 2.61, "stretching_constant_eV_per_Å2": 4.4}], "principal_stiffnesses_against_moving_that_atom_alone_eV_per_Å2": {"C": [3.7, 19.4, 30.9], "O in the pure crystal": [3.7, 15.3, 22.7]}}}, "agreement": "At 300 K, 1e20 of these defects per cm³ lower the mean conductivity by 9.6% in r²SCAN, 9.1% in HSE06 and 9.9% in PBEsol. So the methods roughly agree on the added resistivity, whose largest value is 1.36 times the smallest. Beside that of the O that it replaces, the guest's mean stiffness is 29% higher in r²SCAN, 31% higher in HSE06 and 30% higher in PBEsol. In every method the change of the bonds alone scatters more than that of mass. The lowest resonance is at 4.7 THz in r²SCAN, 4.7 THz in HSE06 and 4.5 THz in PBEsol.", "structure": {"host": {"cell_in_Å": {"r²SCAN": {"a": 4.765, "c": 3.207}, "HSE06": {"a": 4.756, "c": 3.194}, "PBEsol": {"a": 4.772, "c": 3.216}}, "sites_in_r²SCAN": [["Sn", "2a", 0.0, 0.0, 0.0], ["O", "4f", 0.3058, 0.3058, 0.0]], "starting_structure": "a measured one from the Crystallography Open Database"}, "the_guest's_place_in_r²SCAN_as_fractions_of_the_cell": [0.301, 0.301, 0.0], "nearby_atoms_in_r²SCAN_in_Å_from_the_guest_with_x_along_a_and_y_in_the_plane_of_a_and_b": [["C", 0.0, 0.0, 0.0], ["Sn", -1.46, -1.46, 0.0], ["Sn", 0.95, 0.95, 1.6], ["Sn", 0.95, 0.95, -1.6], ["O", 1.93, 1.93, 0.0], ["O", -0.5, 2.47, 1.62], ["O", 2.47, -0.5, 1.62], ["O", -0.5, 2.47, -1.62], ["O", 2.47, -0.5, -1.62], ["O", -0.57, -2.45, 1.65], ["O", -2.45, -0.57, 1.65], ["O", -0.57, -2.45, -1.65], ["O", -2.45, -0.57, -1.65], ["O", 0.02, 0.02, 3.26], ["O", 0.02, 0.02, -3.26], ["O", 1.86, -2.87, 0.0], ["O", -2.87, 1.86, 0.0]]}, "notes": {"on all the methods": ["These values are for this defect alone, spread at random, with no clusters or precipitates. The higher concentrations may be far more than the crystal can dissolve.", "A charged defect comes with free carriers or with other defects that balance its charge, and their own scattering is left out, as is any heat that carriers conduct. For a shallow dopant, the free carriers can scatter more than the dopant does.", "The charge's pull on the ions is included only within the supercell. In 16 tests in r²SCAN, carrying it on to 11 Å by Coulomb's law typically raised the added resistivity by about 10% (from −4 to +21%), so it's probably a little low here, unless other charges screen that pull. The rates at the lowest frequencies typically rose by half, and at most nearly threefold, while some others fell. In 56 more tests it moved the lowest resonance by over 10% in about a tenth, and at most by a factor of two.", "Scattering by the defect's spin, or by its hopping between equivalent distortions, is left out.", "Spin–orbit coupling is left out.", "In r²SCAN, the added resistivity at 1e20 per cm³ changes by 1.8% without the finest mesh of wavevectors, by relaxation times, and by 13% if the second neighbours' own force constants come from the strain alone.", "The pure crystal's own force constants and scattering rates were calculated once beforehand, in 563 core-hours, which the runs below leave out.", "VASP prints its BRMIX warning once in a charged cell's first, rough run, since that starts from neutral atoms' density. That one is harmless."]}, "run_times": ["r²SCAN relaxation in VASP (72 atoms): 683 s on 16 vCPUs (AMD EPYC).", "r²SCAN force constants in VASP, 8 runs (72 atoms): 792 to 1,244 s each on 16 vCPUs (AMD EPYC, Intel Xeon).", "the change in the force constants, and the supercell's stability, 4 runs: 2 s each on 4 vCPUs (AMD EPYC, Intel Xeon).", "r²SCAN relaxation in VASP (192 atoms): 3,057 s on 32 vCPUs (Intel Xeon).", "r²SCAN force constants in VASP, 4 runs (192 atoms): 5,719 to 6,687 s each on 32 vCPUs (AMD EPYC).", "the T-matrix, and the Boltzmann equation in phono3py, 3 runs: 263 to 292 s each on 16 vCPUs (AMD EPYC, Intel Xeon).", "the scattering's phase shifts, for any resonances, 3 runs: 67 to 77 s each on 16 vCPUs (AMD EPYC, Intel Xeon).", "HSE06 relaxation in VASP (72 atoms): 1,500 s on 32 vCPUs (Intel Xeon).", "HSE06 single point, with the orbitals' phases, in VASP (72 atoms): 600 s on 32 vCPUs (AMD EPYC).", "HSE06 force constants in VASP, 4 runs (72 atoms): 2,244 to 3,345 s each on 32 vCPUs (AMD EPYC).", "PBEsol relaxation in VASP (72 atoms): 337 s on 16 vCPUs (AMD EPYC).", "PBEsol force constants in VASP (72 atoms): 1,878 s on 16 vCPUs (Intel Xeon)."]}